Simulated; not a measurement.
{"formula": "SrZrO3", "space_group": "Cmcm", "property": "Bader charges", "method": {"name": "r²SCAN, with Bader's analysis of the density", "program": "our DFT code", "known_error": "In our tests on over 100 crystals, our DFT code's and VASP's mean charges of an element differed by 0.01 e in the median, and by about 0.3 e at most, in perchlorates, where our DFT code's match a calculation with all the electrons."}, "notes": ["A Bader charge is not an oxidation state: in a salt it's usually smaller, and in an alloy it also counts how the atoms share the space.", "Our own script averages the atoms' charges, and gives any maximum of the density on a bond between two like atoms of a non-metal or metalloid to those atoms.", "The remaining notes are on the crystal's structure and ground state.", "A real form can lie above another if it is made at high pressure or temperature. DFT can also misrank two forms, as r²SCAN puts rutile above anatase, and hcp Co above bcc.", "The gap in r²SCAN is typically 20 to 30% too narrow, by our tests."], "values": {"mean_charges_e": {"Sr": 1.62, "Zr": 2.65, "O": -1.42}, "mean_basin_volumes_Å3": {"Sr": 16.6, "Zr": 9.9, "O": 14.4}}, "structure": {"cell": {"a": 8.176, "b": 8.267, "c": 8.24}, "sites": [["Sr", "4c", 0, 0.0062, 0.25], ["Sr", "4c", 0, 0.5115, 0.25], ["Zr", "8d", 0.25, 0.25, 0], ["O", "8e", 0.2091, 0, 0], ["O", "8f", 0, 0.2879, 0.0446], ["O", "8g", 0.2033, 0.7453, 0.25]], "relaxed_in": "r²SCAN", "starting_structure": "a calculated one from the Materials Project"}, "ground_state": {"method": "r²SCAN", "program": "our DFT code", "energy_above_hull_meV_per_atom": 7, "magnetic_order": "none"}, "notes_on_the_results": {"notes": ["The remaining notes are on the crystal's structure and ground state.", "The crystal lies 7 meV per atom above another structure of this formula, a measured one (COD 1528398) in space group Pnma."]}, "run_times": {"this_property": ["Our DFT code, r²SCAN single point with Bader charges (20 atoms, 150 k-points): 14 s on 4 vCPUs (AMD EPYC)."]}}